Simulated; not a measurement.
{"material": "P6₃/mmc MnBi(10-10) on Pm-3m Ti₃AlN(110)", "family": "joints between two conductors", "design": {"substrate": "Ti3AlN", "film": "MnBi", "fit": 1}, "method": "One abrupt interface between two stoichiometric slabs in vacuum, at 0 K, with the film strained to the substrate. Indices are on the axes of each space group's standard setting. Each crystal was relaxed beforehand in r²SCAN+rVV10 in VASP. The learned potential PET-MAD ranked its faces and endings, and with D3 chose the arrangement, and but for magnetic metals and some other magnets set the film's thinning and inner displacements and each slab's far face, which DFT holds as they are. r²SCAN+rVV10 in our DFT code (PAW, 480 eV, dipole correction) relaxed up to 6 Å on each side of the interface, and the same atoms of each slab alone, for up to three pairs of endings. The values are those of the pair with the highest work of separation less the cost of its two cuts, which is the potential's less what the bare slabs gain in DFT.", "check_against_measurements": {"summary": "The works were compared with published values for 30 pairs. The 6 pairs of solid elements, whose values rest on estimated surface energies, were 0.27 J/m² off (root mean square), but the 24 of a metal on a carbide, nitride or boride, mostly measured as liquid drops and then raised by 28% (the median by which the solid metals' calculated surface energies exceed their liquids' measured surface tensions), were 1.3 J/m² too high on average, and their differences hardly beat predicting none (1.15 against 1.26 J/m²). The work functions of 41 faces, nearly all of elements, were 0.31 eV off, and 0.11 eV too low on average. Works between other compounds, and the distance, are unchecked. About a fifth of the library was added after this comparison: most of its magnets, ordered alloys and semimetals, every crystal of over 24 atoms, and those with Pr, Nd or a noble gas.", "properties": {"work of separation": {"bar": "missed, with an error in a change of 1.18 J/m², against a bar of 0.45 and 1.44 for predicting no change", "least_change_taken_as_resolved": "1.45 J/m²"}, "contact potential": {"bar": "missed, with an error in a change of 0.41 eV, against a bar of 0.30 and 0.82 for predicting no change", "least_change_taken_as_resolved": "0.45 eV"}}}, "warnings": ["r²SCAN often makes a magnetic metal's moments too large, as it may MnBi's.", "Nothing tests how far the two crystals would react in time, or whether this interface could be grown. Other faces, endings or oxygen contents can give very different values."], "substrate": {"formula": "Ti3AlN", "space_group": "Pm-3m", "lattice_lengths_A": [4.11, 4.11, 4.11], "face": "(110)", "cells_in_the_ending": 1, "outer_planes_before_relaxing": "Ti₂, TiAlN at 1.5 Å, Ti₂ at 2.9 Å", "on_the_relaxed_bare_face": "each element's outermost atom lies at a depth of 0.0 Å for Ti, 1.3 Å for Al and 1.4 Å for N", "bare_work_function_eV": 3.47}, "film": {"formula": "MnBi", "space_group": "P6_3/mmc", "lattice_lengths_A": [4.28, 4.28, 5.998], "face": "(10-10)", "cells_in_the_ending": 1, "outer_planes_before_relaxing": "Bi, Mn₂ at 1.2 Å, Bi at 2.5 Å", "on_the_relaxed_bare_face": "each element's outermost atom lies at a depth of 0.0 Å for Bi and 1.4 Å for Mn", "note": "The lattice lengths are the unstrained crystal's, and the bare levels the strained film's.", "bare_work_function_eV": 4.42}, "fit": "1 cell of MnBi(10-10) on 1 of Ti₃AlN(110), with [1-210] along [001], in 23.9 Å² and 36 atoms; the film is strained by −3.1% and −4.0% in the plane and +3.9% along its normal", "values": {"work_of_separation_J_per_m2": 2.77, "shortest_distance_across_A": 2.83, "contact_potential_eV": 0.94}, "standard_errors": {}, "definitions": {"work_of_separation_J_per_m2": "The energy to part the interface into two relaxed slabs, with the film still strained.", "shortest_distance_across_A": "The shortest distance between an atom of the substrate and one of the film.", "contact_potential_eV": "The film's work function less the substrate's, on the bare faces that join."}, "search": ["the learned potential PET-MAD, with D3's dispersion, relaxed 30 placings of 3 pairs of endings, and has a work of separation of 3.13 J/m² for this one", "Ti₃AlN ends, before relaxing and in one cell of its face, in Ti₂, TiAlN at 1.5 Å, Ti₂ at 2.9 Å", "MnBi ends, before relaxing and in one cell of its face, in Bi, Mn₂ at 1.2 Å, Bi at 2.5 Å", "the potential has no spin, and was given Ti in place of Mn", "in the search, magnetic MnBi kept its bulk's structure throughout"], "other_endings": ["in the same DFT with Ti₃AlN ending in Ti, TiAlN at 1.5 Å, Ti₂ at 2.9 Å (the cut goes through a plane of Ti₂, and leaves it partly filled, with Ti), which ranks 0.43 J/m² behind: contact potential +1.44 eV and work of separation 2.28 J/m², with a bare work function of 2.98 eV for Ti₃AlN and Bi–N nearest across (its joined cell's furthest atom, of Ti, moved 0.37 Å)"], "bonding": "shortest distance across 2.83 Å (Mn–Ti, the film's atom first); contacts within 1.17 times their covalent radii and 0.7 Å of both atoms' shortest: Mn–Ti 8.4 per nm² at 2.83 Å, Bi–Ti 20.9 per nm² at 3.02 Å", "magnetism": ["bulk MnBi is ferromagnetic, with 4.0 µB on Mn and 3.9 µB for each formula unit, which came lowest from 6 collinear starts in VASP's r²SCAN before it was relaxed, by 113 meV for each magnetic atom; longer and non-collinear orders weren't tried, and the real crystal's may differ", "in our DFT code's spheres, which differ from VASP's, its magnetic atoms nearest the interface have 3.9 µB on Mn, against 4.1 µB on Mn at the bare face; inside the slab they have 4.0 µB on Mn", "with spins started as in the bulk, the joined cell has 28.5 µB, and its parts 30.8"], "moments_of_the_structures_atoms_bohr_magnetons": [0.49, -0.01, -0.04, 0.01, 0.02, 0.13, -0.01, -0.0, 0.06, 0.06, -0.08, 0.01, 0.0, -0.08, -0.08, -0.19, 0.02, 0.01, -0.71, -0.71, -0.2, 4.09, 4.09, -0.16, -0.15, 3.95, 3.95, -0.15, -0.16, 3.96, 3.95, -0.14, -0.18, 3.88, 3.88, -0.03], "structure": {"cell_A": [[4.11, 0.0, 0.0], [0.0, 5.812, 0.0], [0.0, 0.0, 40.32]], "symbols": "Ti Al N Ti Ti Ti Al N Ti Ti Ti Al N Ti Ti Ti Al N Ti Ti Bi Mn Mn Bi Bi Mn Mn Bi Bi Mn Mn Bi Bi Mn Mn Bi", "substrate_atoms": 20, "positions_from_the_learned_potential_A": [[4.1, 2.91, 7.24], [4.11, 0.0, 7.49], [2.06, 2.91, 7.42], [2.05, 1.4, 8.7], [2.05, 4.41, 8.71], [4.1, 5.81, 10.3], [4.11, 2.91, 10.22], [2.05, 0.0, 10.23], [2.05, 4.36, 11.68], [2.06, 1.45, 11.69], [4.11, 2.9, 13.1], [4.11, 0.0, 13.13], [2.06, 2.91, 13.14], [2.05, 1.47, 14.61], [2.06, 4.36, 14.61], [4.11, 0.01, 15.93], [0.0, 2.92, 16.04], [2.06, 0.01, 16.05], [2.06, 4.28, 17.38], [2.05, 1.56, 17.37], [2.06, 2.92, 33.08], [0.0, 4.37, 31.8], [0.0, 1.47, 31.8], [2.06, 0.01, 30.51], [0.0, 2.92, 29.23], [2.06, 4.37, 27.95], [2.06, 1.47, 27.95], [0.0, 0.01, 26.66], [2.06, 2.92, 25.38], [0.0, 4.37, 24.09], [0.0, 1.47, 24.09], [2.06, 0.01, 22.81], [0.0, 2.92, 21.53], [2.06, 4.37, 20.24], [2.06, 1.47, 20.24], [0.0, 0.01, 18.96]], "relaxed_positions_A": [[4.1, 2.91, 7.24], [4.11, 0.0, 7.49], [2.06, 2.91, 7.42], [2.05, 1.4, 8.7], [2.05, 4.41, 8.71], [4.1, 5.81, 10.3], [4.11, 2.91, 10.22], [2.05, 0.0, 10.23], [2.05, 4.36, 11.68], [2.06, 1.45, 11.69], [4.11, 2.91, 13.12], [4.11, 0.0, 13.15], [2.06, 2.91, 13.14], [2.05, 1.47, 14.6], [2.05, 4.36, 14.59], [4.11, 0.01, 15.98], [-0.0, 2.91, 16.02], [2.05, 0.01, 16.08], [2.05, 4.26, 17.43], [2.05, 1.57, 17.43], [2.06, 2.92, 33.08], [0.0, 4.37, 31.79], [0.0, 1.47, 31.79], [2.06, 0.01, 30.51], [0.0, 2.92, 29.23], [2.06, 4.37, 27.94], [2.06, 1.47, 27.94], [0.0, 0.01, 26.66], [2.06, 2.92, 25.37], [0.0, 4.39, 24.11], [0.0, 1.45, 24.11], [2.06, 0.02, 22.76], [-0.0, 2.92, 21.62], [2.05, 4.32, 20.26], [2.05, 1.52, 20.26], [-0.0, 0.01, 19.0]], "largest_force_eV_per_A": 0.073}, "run_times": ["structure search with the learned potential PET-MAD and D3 (36 atoms): 130 s on 16 vCPUs (AMD EPYC).", "r²SCAN+rVV10 relaxation of a slab in our DFT code, 5 runs (16 to 36 atoms): 44 to 283 s each on 16 vCPUs (AMD EPYC, Intel Xeon).", "r²SCAN+rVV10 single point of a slab in our DFT code, 5 runs (16 to 36 atoms): 14 to 217 s each on 16 vCPUs (AMD EPYC)."]}